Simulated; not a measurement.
{"material": "Cd(0001) on TiO₂(100) (rutile structure)", "family": "metal films on oxides and halides", "design": {"metal": "Cd(0001)", "substrate": "TiO2(100)"}, "interface": "Cd(0001) on TiO₂(100) (rutile structure)", "metal_structure": "hcp", "model": "A clean film on a clean face, at 0 K. It is strained to a common cell with at least six of its atoms to a layer, and never to a smaller one or a multiple of that, even where the two lattices match, so it usually meets the face at many different sites. The work of adhesion is the work to part them, or twice the metal's surface energy if that is less. The contact angle follows from it by the Young–Dupré equation.", "method": "r²SCAN+rVV10 with PAW, in the DFT code. The film was then moved to a slab of eight layers, relaxed beforehand in the face's smallest cell. The work to part, the DFT structure and the distances are on those eight layers, and the ceramic's surface energy is on four. Each material's crystal, the ceramic's surface energy, the metal's and an insulator's band edges were calculated once beforehand, and aren't among this design's timed runs. The crystals and edges are from the DFT code, and a surface energy whose method isn't given above is from the DFT code.", "check_against_measurements": {"summary": "The work of adhesion was compared with published wetting, mostly read at second hand (Harding 1970, Ogino 1973, Li 1992, Gladkikh 2015, and others). Nearly all is of liquid drops, whose works were divided by 0.78, the median ratio of the liquids' measured tensions to the calculated surface energies. On 46 pairs, changes were 0.73 J/m² off, against 0.84 for predicting none, but changes of substrate alone were no better than predicting none, and Fe, Co and Ni on silica came out about 1 J/m² too low. So the least change is supported only for a change of metal. A single contact angle, fitted to all pairs, does better, at 0.60. Pairs that reacted in the laboratory were left out, though some are allowed here, such as Ti on MgO. The angle was not scored, and the height and the barrier are unchecked. Three pairs that were found later, on Y₂O₃ and BaTiO₃, were missed by 0.4 to 0.6 J/m², and leave those figures nearly as they are. Only 16 of the listed crystals were compared, so the rest are unchecked, as are films of Sb, Bi and compounds.", "properties": {"work of adhesion": {"bar": "missed, with an error in a change of 0.73 J/m² where at most 0.45 was allowed, and 73% of signs right where 80% were needed", "least_change_taken_as_resolved": "0.8 J/m²"}}, "failed": {"a work of adhesion's change between two substrates": "an error in a change of 0.68 J/m², against a bar of 0.45 and 0.60 for predicting no change"}}, "warnings": ["There is no Hubbard U, and no spin unless the metal is a magnet, so electrons that pass to the oxide's cations are poorly described."], "caution": "Some of these results are doubtful; see the notes after them.", "work_of_adhesion_J_per_m2": 0.55, "work_to_part_J_per_m2": 0.55, "work_to_part_before_sides_relax_J_per_m2": null, "work_to_part_by_PET_MAD_J_per_m2": null, "given_back_as_sides_relax_J_per_m2": null, "contact_angle_degrees": 78, "metal_surface_energy_J_per_m2": 0.46, "ceramic_surface_energy_mean_of_both_faces_J_per_m2": 1.16, "first_layer_above_highest_ceramic_atom_angstrom": 2.53, "first_layer_to_nearest_ceramic_atom": {"Cd–O": {"least_angstrom": 2.4, "mean_angstrom": 2.98, "film_atoms": 11, "film_atoms_near_the_least": 5, "near_means_within_angstrom": 0.35}, "Cd–Ti": {"least_angstrom": 3.43, "mean_angstrom": 3.96, "film_atoms": 11, "film_atoms_near_the_least": 3, "near_means_within_angstrom": 0.35}}, "in_the_top_angstrom_of_a_cell_of_the_bare_face": "1 O and 1 Ti", "area_angstrom2": 81.2, "film_principal_strains": [0.0219, -0.0539], "angle_as_laid_between_film_shortest_in_plane_bond_and_face_shortest_repeat_degrees": 17.3, "k_mesh": [4, 3, 1], "electron_barrier_with_HSE06_edges_eV": null, "ceramic_HSE06_gap_on_its_mesh_eV": 3.39, "barrier_range_over_the_middle_atoms_eV": null, "barrier_definition": "The bulk's HSE06 conduction edge, lined up on the electrostatic potential at the slab's middle atoms, less the slab's r²SCAN+rVV10 Fermi level. The range is the span of those atoms' line-ups. That span is between single sites of a thin, relaxed slab, and isn't the mean's error. In 173 test designs the innermost atoms alone moved the mean by at most about 0.25 eV.", "bulk_HSE06_and_r2SCAN_edges_seconds_on_16_CPUs": 7, "structure_relaxed_by_PET_MAD": {"cell_angstrom": [[-4.583, 5.904, 0.0], [-9.167, -5.904, 0.0], [0.0, 0.0, 31.453]], "elements": ["O", "O", "O", "O", "O", "O", "Ti", "Ti", "Ti", "Ti", "Ti", "Ti", "O", "O", "O", "O", "O", "O", "O", "O", "O", "O", "O", "O", "Ti", "Ti", "Ti", "Ti", "Ti", "Ti", "O", "O", "O", "O", "O", "O", "O", "O", "O", "O", "O", "O", "Ti", "Ti", "Ti", "Ti", "Ti", "Ti", "O", "O", "O", "O", "O", "O", "O", "O", "O", "O", "O", "O", "Ti", "Ti", "Ti", "Ti", "Ti", "Ti", "O", "O", "O", "O", "O", "O", "Cd", "Cd", "Cd", "Cd", "Cd", "Cd", "Cd", "Cd", "Cd", "Cd", "Cd", "Cd", "Cd", "Cd", "Cd", "Cd", "Cd", "Cd", "Cd", "Cd", "Cd", "Cd", "Cd", "Cd", "Cd", "Cd", "Cd", "Cd", "Cd", "Cd", "Cd", "Cd", "Cd", "Cd", "Cd", "Cd", "Cd", "Cd", "Cd", "Cd", "Cd", "Cd", "Cd", "Cd"], "positions_angstrom": [[-7.551, -2.952, 5.5], [-2.968, 2.952, 5.5], [-2.968, 0.0, 5.5], [-7.551, -0.0, 5.5], [-12.134, 0.0, 5.5], [-7.551, 2.952, 5.5], [-7.053, -1.476, 6.474], [-11.637, -1.476, 6.474], [-2.47, 1.476, 6.474], [-7.053, 1.476, 6.474], [-7.053, -4.427, 6.474], [-2.47, -1.476, 6.474], [-5.864, -2.952, 7.274], [-10.448, -2.952, 7.274], [-1.281, -0.001, 7.274], [-5.864, -0.001, 7.274], [-10.448, -0.001, 7.274], [-5.864, 2.951, 7.274], [-8.244, -1.476, 7.854], [-3.66, 4.428, 7.854], [-3.66, 1.476, 7.854], [-8.244, 1.476, 7.854], [-8.244, -4.428, 7.854], [-3.66, -1.476, 7.854], [-4.718, -2.951, 8.718], [-9.301, -2.951, 8.718], [-0.134, 0.001, 8.718], [-4.718, 0.001, 8.718], [-9.301, 0.001, 8.718], [-4.718, 2.953, 8.718], [-5.48, -1.476, 9.639], [-10.064, -1.476, 9.639], [-10.064, -4.428, 9.639], [-5.48, 1.476, 9.639], [-10.064, 1.476, 9.639], [-5.48, 4.428, 9.639], [-7.764, -2.952, 10.218], [-3.184, 2.955, 10.213], [-3.182, 0.004, 10.206], [-7.766, -0.004, 10.22], [-12.355, 0.001, 10.219], [-7.764, 2.948, 10.206], [-6.958, -1.478, 11.067], [-11.549, -1.469, 11.064], [-2.373, 1.483, 11.047], [-6.961, 1.48, 11.047], [-6.965, -4.424, 11.066], [-2.381, -1.471, 11.05], [-5.896, -2.953, 11.99], [-10.486, -2.947, 11.974], [-1.315, 0.004, 11.961], [-5.895, -0.003, 11.979], [-10.48, 0.001, 11.959], [-5.891, 2.95, 11.96], [-8.088, -1.483, 12.575], [-3.514, 4.43, 12.584], [-3.51, 1.472, 12.562], [-8.087, 1.488, 12.568], [-8.102, -4.428, 12.575], [-3.509, -1.48, 12.55], [-4.677, -2.969, 13.323], [-9.289, -2.952, 13.326], [-0.12, 0.013, 13.308], [-4.662, 0.004, 13.289], [-9.256, -0.003, 13.284], [-4.682, 2.954, 13.289], [-5.085, -1.467, 14.406], [-9.764, -1.45, 14.364], [-9.783, -4.427, 14.353], [-5.157, 1.479, 14.37], [-9.751, 1.456, 14.363], [-5.217, 4.42, 14.359], [-5.907, 4.246, 16.659], [-8.934, 4.67, 16.728], [-10.937, 2.574, 17.513], [-13.011, 0.455, 17.409], [-9.712, 7.411, 16.83], [-11.797, 5.298, 17.423], [-13.9, 3.165, 17.416], [-6.814, 6.834, 17.315], [-12.554, 8.027, 17.487], [-14.692, 5.838, 16.726], [-16.829, 3.639, 17.469], [-5.637, 5.778, 20.183], [-8.56, 6.322, 20.038], [-10.599, 4.188, 20.316], [-12.706, 2.025, 20.335], [-9.383, 9.003, 20.26], [-11.441, 6.871, 20.228], [-13.536, 4.716, 20.273], [-15.63, 2.56, 20.296], [-7.691, 3.663, 20.245], [-9.779, 1.488, 20.266], [-16.45, 5.251, 20.24], [-5.926, 4.215, 23.168], [-8.843, 4.752, 23.168], [-10.926, 2.605, 23.168], [-13.01, 0.458, 23.168], [-9.676, 7.436, 23.168], [-11.76, 5.289, 23.168], [-13.843, 3.142, 23.168], [-6.76, 6.899, 23.168], [-12.593, 7.972, 23.168], [-14.676, 5.825, 23.168], [-16.76, 3.679, 23.168], [-5.51, 5.825, 25.953], [-8.426, 6.362, 25.953], [-10.51, 4.215, 25.953], [-12.593, 2.068, 25.953], [-9.26, 9.046, 25.953], [-11.343, 6.899, 25.953], [-13.426, 4.752, 25.953], [-15.51, 2.605, 25.953], [-7.593, 3.679, 25.953], [-9.676, 1.532, 25.953], [-16.343, 5.289, 25.953]]}, "structure_relaxed_by_DFT": {"cell_angstrom": [[-4.583, 5.904, 0.0], [-9.167, -5.904, 0.0], [0.0, 0.0, 40.28]], "elements": ["O", "O", "O", "O", "O", "O", "Ti", "Ti", "Ti", "Ti", "Ti", "Ti", "O", "O", "O", "O", "O", "O", "O", "O", "O", "O", "O", "O", "Ti", "Ti", "Ti", "Ti", "Ti", "Ti", "O", "O", "O", "O", "O", "O", "O", "O", "O", "O", "O", "O", "Ti", "Ti", "Ti", "Ti", "Ti", "Ti", "O", "O", "O", "O", "O", "O", "O", "O", "O", "O", "O", "O", "Ti", "Ti", "Ti", "Ti", "Ti", "Ti", "O", "O", "O", "O", "O", "O", "O", "O", "O", "O", "O", "O", "Ti", "Ti", "Ti", "Ti", "Ti", "Ti", "O", "O", "O", "O", "O", "O", "O", "O", "O", "O", "O", "O", "Ti", "Ti", "Ti", "Ti", "Ti", "Ti", "O", "O", "O", "O", "O", "O", "O", "O", "O", "O", "O", "O", "Ti", "Ti", "Ti", "Ti", "Ti", "Ti", "O", "O", "O", "O", "O", "O", "O", "O", "O", "O", "O", "O", "Ti", "Ti", "Ti", "Ti", "Ti", "Ti", "O", "O", "O", "O", "O", "O", "Cd", "Cd", "Cd", "Cd", "Cd", "Cd", "Cd", "Cd", "Cd", "Cd", "Cd", "Cd", "Cd", "Cd", "Cd", "Cd", "Cd", "Cd", "Cd", "Cd", "Cd", "Cd", "Cd", "Cd", "Cd", "Cd", "Cd", "Cd", "Cd", "Cd", "Cd", "Cd", "Cd", "Cd", "Cd", "Cd", "Cd", "Cd", "Cd", "Cd", "Cd", "Cd", "Cd", "Cd"], "positions_angstrom": [[-7.604, -2.904, 5.617], [-12.187, -2.904, 5.617], [-3.02, 0.048, 5.616], [-7.603, 0.048, 5.617], [-12.187, 0.048, 5.617], [-7.603, 3.0, 5.616], [-7.103, -1.428, 6.593], [-11.686, -1.428, 6.593], [-2.52, 1.524, 6.593], [-7.103, 1.524, 6.593], [-11.686, 1.524, 6.593], [-7.103, 4.476, 6.593], [-5.909, -2.904, 7.376], [-10.492, -2.904, 7.376], [-1.325, 0.048, 7.376], [-5.908, 0.048, 7.376], [-10.492, 0.048, 7.376], [-5.908, 3.0, 7.376], [-8.351, -1.425, 17.183], [-12.93, -1.427, 17.18], [-3.766, 1.524, 17.177], [-8.355, 1.522, 17.182], [-12.932, 1.525, 17.18], [-8.353, 4.473, 17.178], [-4.742, -2.906, 18.01], [-9.307, -2.9, 17.999], [-0.146, 0.046, 18.003], [-4.726, 0.044, 17.997], [-9.322, 0.052, 18.012], [-4.729, 3.002, 18.0], [-5.57, -1.429, 18.965], [-10.159, -1.429, 18.962], [-0.985, 1.528, 18.96], [-5.569, 1.521, 18.957], [-10.161, 1.526, 18.968], [-5.568, 4.476, 18.951], [-7.865, -2.906, 19.507], [-12.448, -2.902, 19.502], [-3.276, 0.054, 19.49], [-7.867, 0.043, 19.505], [-12.456, 0.055, 19.512], [-7.861, 2.994, 19.488], [-7.007, -1.433, 20.332], [-11.592, -1.425, 20.32], [-2.413, 1.526, 20.309], [-7.001, 1.522, 20.303], [-11.604, 1.527, 20.346], [-7.015, 4.475, 20.31], [-5.986, -2.904, 21.278], [-10.57, -2.896, 21.268], [-1.396, 0.044, 21.24], [-5.984, 0.042, 21.26], [-10.569, 0.052, 21.25], [-5.976, 2.998, 21.235], [-8.184, -1.438, 21.845], [-12.762, -1.424, 21.848], [-3.586, 1.517, 21.836], [-8.169, 1.534, 21.834], [-12.776, 1.533, 21.872], [-8.177, 4.471, 21.812], [-4.736, -2.918, 22.586], [-9.362, -2.898, 22.609], [-0.176, 0.05, 22.566], [-4.728, 0.049, 22.553], [-9.309, 0.052, 22.54], [-4.74, 3.0, 22.544], [-5.166, -1.419, 23.666], [-9.836, -1.395, 23.647], [-0.745, 1.507, 23.63], [-5.25, 1.527, 23.619], [-9.822, 1.509, 23.632], [-5.284, 4.462, 23.616], [-8.359, -1.428, 12.569], [-12.943, -1.428, 12.569], [-3.777, 1.524, 12.57], [-8.36, 1.524, 12.569], [-12.943, 1.524, 12.569], [-8.36, 4.476, 12.57], [-4.732, -2.902, 13.431], [-9.314, -2.904, 13.43], [-0.148, 0.047, 13.43], [-4.733, 0.05, 13.434], [-9.315, 0.049, 13.43], [-4.733, 2.999, 13.434], [-5.598, -1.428, 14.353], [-10.18, -1.428, 14.351], [-1.013, 1.524, 14.351], [-5.598, 1.524, 14.353], [-10.18, 1.524, 14.352], [-5.597, 4.476, 14.353], [-7.889, -2.904, 14.873], [-12.471, -2.903, 14.873], [-3.304, 0.048, 14.873], [-7.889, 0.048, 14.873], [-12.471, 0.048, 14.873], [-7.889, 2.999, 14.874], [-7.01, -1.426, 15.729], [-11.588, -1.428, 15.728], [-2.422, 1.525, 15.729], [-7.014, 1.524, 15.735], [-11.592, 1.524, 15.728], [-7.01, 4.476, 15.73], [-6.069, -2.904, 16.654], [-10.648, -2.904, 16.653], [-1.483, 0.049, 16.654], [-6.068, 0.047, 16.654], [-10.651, 0.049, 16.655], [-6.067, 2.999, 16.654], [-8.296, -1.428, 7.977], [-12.879, -1.428, 7.977], [-3.712, 1.524, 7.977], [-8.296, 1.524, 7.977], [-12.879, 1.524, 7.977], [-8.296, 4.476, 7.977], [-4.763, -2.904, 8.832], [-9.347, -2.904, 8.833], [-0.181, 0.048, 8.833], [-4.763, 0.048, 8.833], [-9.347, 0.048, 8.833], [-4.764, 3.0, 8.833], [-5.586, -1.428, 9.725], [-10.169, -1.428, 9.725], [-1.003, 1.524, 9.725], [-5.586, 1.524, 9.725], [-10.169, 1.524, 9.725], [-5.586, 4.476, 9.725], [-7.869, -2.904, 10.271], [-12.453, -2.904, 10.271], [-3.286, 0.048, 10.271], [-7.869, 0.048, 10.271], [-12.452, 0.048, 10.271], [-7.869, 3.0, 10.271], [-7.032, -1.427, 11.16], [-11.617, -1.428, 11.16], [-2.45, 1.524, 11.161], [-7.032, 1.524, 11.16], [-11.615, 1.524, 11.159], [-7.033, 4.476, 11.161], [-6.062, -2.904, 12.045], [-10.645, -2.904, 12.045], [-1.478, 0.048, 12.045], [-6.062, 0.048, 12.045], [-10.645, 0.048, 12.045], [-6.062, 3.0, 12.046], [-5.896, 4.248, 25.93], [-8.822, 4.724, 25.958], [-10.893, 2.574, 26.328], [-12.949, 0.442, 26.448], [-9.644, 7.428, 26.011], [-11.735, 5.284, 26.395], [-13.806, 3.147, 26.544], [-6.64, 6.971, 25.796], [-12.547, 7.977, 26.413], [-14.665, 5.777, 25.876], [-16.749, 3.642, 26.45], [-5.572, 5.787, 29.072], [-8.474, 6.337, 28.99], [-10.532, 4.197, 29.221], [-12.627, 2.037, 29.256], [-9.315, 9.011, 29.154], [-11.376, 6.882, 29.194], [-13.462, 4.738, 29.242], [-15.561, 2.558, 29.229], [-7.629, 3.672, 29.21], [-9.717, 1.504, 29.132], [-16.38, 5.256, 29.241], [-5.938, 4.208, 31.99], [-8.855, 4.745, 31.99], [-10.938, 2.598, 31.99], [-13.022, 0.451, 31.99], [-9.688, 7.428, 31.99], [-11.772, 5.282, 31.99], [-13.855, 3.135, 31.99], [-6.772, 6.892, 31.99], [-12.605, 7.965, 31.99], [-14.688, 5.818, 31.99], [-16.772, 3.672, 31.99], [-5.522, 5.818, 34.775], [-8.439, 6.355, 34.775], [-10.522, 4.208, 34.775], [-12.605, 2.061, 34.775], [-9.272, 9.038, 34.775], [-11.355, 6.892, 34.775], [-13.439, 4.745, 34.775], [-15.522, 2.598, 34.775], [-7.605, 3.672, 34.775], [-9.689, 1.525, 34.775], [-16.355, 5.282, 34.775]]}, "notes_on_the_results": {"warnings": ["The energies of rutile's (100) slabs converge slowly with their thickness, and no thicker one was tried under this film."], "why_null": "work_to_part_before_sides_relax_J_per_m2, work_to_part_by_PET_MAD_J_per_m2 and given_back_as_sides_relax_J_per_m2 weren't calculated for the slabs that give the work to part. Values of electron_barrier_with_HSE06_edges_eV and barrier_range_over_the_middle_atoms_eV that aren't known to be sound are left out."}, "run_times": ["search of a film's placings with PET-MAD (116 atoms): 57 s on 16 vCPUs (AMD EPYC).", "r²SCAN+rVV10 relaxation of a slab, 5 runs (44 to 116 atoms): 41 to 479 s each on 16 vCPUs (AMD EPYC, Intel Xeon).", "r²SCAN+rVV10 relaxation of a joined cell (188 atoms): 980 s on 32 vCPUs (Intel Xeon).", "r²SCAN+rVV10 relaxation of a bare slab, 2 runs (144 atoms): 144 to 336 s each on 16 vCPUs (AMD EPYC, Intel Xeon).", "r²SCAN+rVV10 relaxation of a bare film in the DFT code, 2 runs (44 atoms): 112 to 226 s each on 16 vCPUs (AMD EPYC, Intel Xeon)."]}